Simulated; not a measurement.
{"formula": "Zn2MoO4(SeO3)", "space_group": "P2_1", "property": "an insulator's gap by self-consistent GW, with excitons in the screening", "method": {"name": "QSGW with the vertex, starting from the crystal as relaxed in r²SCAN", "program": "VASP 6.6.1; our DFT code", "as_run": ["QSGW with the vertex, by VASP on top of our DFT code's G₀W₀, on the structure that r²SCAN relaxed in our DFT code, without spin–orbit coupling or phonons. Starting from HSE06, the levels and orbitals are iterated in both G and the screening, first plainly and then with the attraction between electrons and holes in the screening."], "by_quantity": ["band gap, least direct gap: QSGW with the vertex"], "in_general": "Quasiparticle self-consistent GW, with a vertex that adds the attraction between electrons and holes to its screening, and so removes most of plain QSGW's excess. A like method missed measured gaps by 0.3 eV on average over 101 crystals (Großmann and colleagues, 2025). Spin–orbit coupling and phonons, which both narrow gaps, are left out. Our DFT code calculates the first step and VASP the further cycles. Our own scripts extrapolate the first step in plane waves and k-points, add the cycles' change, corrected for their coarse mesh, and interpolate onto denser bands.", "caveats": ["The vertex's step is from 4 k-points, with 78 filled bands and 32 empty ones. The numerical error is about ±0.35 eV, its largest part from the vertex's bands and cycles."]}, "notes": ["QSGW with the vertex, by VASP on top of our DFT code's G₀W₀, on the structure that r²SCAN relaxed in our DFT code, without spin–orbit coupling or phonons. Starting from HSE06, the levels and orbitals are iterated in both G and the screening, first plainly and then with the attraction between electrons and holes in the screening.", "The attraction between electrons and holes makes the electrons screen more strongly, and that is what narrows the gap."], "structure": {"cell": {"a": 5.146, "b": 8.321, "c": 7.228, "beta": 98.66}, "sites": [["Zn", "2a", 0.0345, 0, 0.2726], ["Zn", "2a", 0.4394, 0.1767, 0.9853], ["Mo", "2a", 0.4272, 0.665, 0.4836], ["Se", "2a", 0.0391, 0.8783, 0.8854], ["O", "2a", 0.1664, 0.3426, 0.9512], ["O", "2a", 0.2043, 0.6993, 0.8799], ["O", "2a", 0.2206, 0.514, 0.5517], ["O", "2a", 0.2522, 0.846, 0.4498], ["O", "2a", 0.2594, 0.9773, 0.0489], ["O", "2a", 0.2946, 0.1869, 0.338], ["O", "2a", 0.478, 0.109, 0.7327]], "relaxed_in": "r²SCAN", "starting_structure": "a measured one from the Crystallography Open Database"}, "values": {"band_gap_by_QSGW_with_the_vertex_in_eV": 7.03, "least_direct_gap_by_QSGW_with_the_vertex_in_eV": 7.03}, "notes_on_the_results": {"notes": ["Band gap by QSGW with the vertex: 7.03 eV, direct, at Γ. Other k-points, in another valley or along a flat band, lie so near an edge in energy that whether the gap is direct is too close to tell. Taken at face value, the valence band is 0.04 eV lower at the zone-boundary point k = (0, 0, 0.5) than at Γ. Here k is in the reciprocal axes of the conventional cell.", "Between the two edge states HSE06 gives a gap of 5.35 eV, one step of GW from it gives 6.62, QSGW gives 7.41 and QSGW with the vertex gives 7.03."], "on_the_method": {"uncertainty_of_the_calculation": {"band gap": "0.35 eV"}}}, "run_times": {"this_calculation": ["Our DFT code, G₀W₀@HSE06 quasiparticle energies with their ground state, 2 runs (22 atoms, 791 bands, 100 eV screening cutoff): 77 s (12 k-points) and 80 s (20 k-points) on 16 vCPUs (AMD EPYC).", "Our DFT code, G₀W₀@r²SCAN quasiparticle energies with their ground state, 3 runs (22 atoms, 2 k-points): from 15 s (791 bands, 100 eV screening cutoff) to 62 s (1,585 bands, 165 eV screening cutoff) on 4 vCPUs (AMD EPYC), summing to 1.8 min.", "Our DFT code, G₀W₀@r²SCAN quasiparticle energies with their ground state (22 atoms, 2 k-points, 3,025 bands, 260 eV screening cutoff): 44 s on 16 vCPUs (AMD EPYC).", "Our DFT code, r²SCAN single point with band energies, 2 runs (22 atoms, 36 k-points): 11 s (bands at 3 k-points) and 24 s (bands at 11 k-points) on 4 vCPUs (AMD EPYC)."]}}